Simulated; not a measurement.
{"formula": "RbCrTeO6", "space_group": "P312", "property": "band gap", "method": {"name": "HSE06, without phonons or spin–orbit coupling, but for the values that name the coupling", "program": "dft", "known_error": "In our tests on 44 magnetic insulators of 3d metals, HSE06 missed the measured gap, mostly an edge of absorption, by 0.7 eV on average, and was usually too wide."}, "notes": ["Whether the gap is direct is judged in the zone of the magnetic cell, which is twice as large as the crystal's primitive cell and folds its bands.", "Excitations within a partly filled d shell can absorb light far below this gap.", "That is with the moments along c, and is only an estimate, since a magnet's band edges may be other states in the two methods.", "The remaining notes are on the crystal's structure and ground state.", "r²SCAN can choose the wrong magnetic order, or give one to a crystal that really has none."], "values": {"band_gap_eV": 2.61, "gap_type": "indirect", "least_direct_gap_eV": 2.68, "band_gap_with_spin_orbit_eV": 2.6}, "structure": {"cell": {"a": 5.106, "c": 6.29}, "sites": [["Rb", "1a", 0, 0, 0], ["Cr", "1d", "1/3", "2/3", 0.5], ["Te", "1f", "2/3", "1/3", 0.5], ["O", "6l", 0.01, 0.4086, 0.6734]], "relaxed_in": "r²SCAN", "starting_structure": "a calculated one from the Alexandria database"}, "ground_state": {"method": "r²SCAN", "program": "dft", "energy_above_hull_meV_per_atom": 99, "band_gap_eV": 0.93, "band_gap_with_spin_orbit_eV": 0.92, "magnetic_order": "antiferromagnetic"}, "notes_on_the_results": {"notes": ["The gap with spin–orbit coupling is HSE06's, less the 0.01 eV that the coupling takes from the gap in r²SCAN on this structure."]}, "run_times": {"this_property": ["HSE06 single point with band energies (18 atoms, 32 k-points, bands at 1 k-point, spin-polarised): 27 s on 16 vCPUs (AMD EPYC)."]}}